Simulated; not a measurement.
{"formula": "RaMgCr2O8", "space_group": "P-3m1", "property": "electric field gradients and quadrupole couplings", "method": {"name": "r²SCAN", "program": "our DFT code", "known_error": "In our tests on 74 crystals, 83 quadrupole couplings of various elements lay typically 10% from the measured ones, and within 25% four times in five, though small ones can be far off."}, "notes": ["The gradients are for atoms at rest. Vzz is the tensor's principal value of largest size. A coupling is the size of eQVzz/h, for the isotope's tabulated quadrupole moment Q (Stone, IAEA, INDC(NDS)-0833, 2021). A site's number counts its element's sites in the structure's order.", "We haven't compared a gradient at Ra with measurement, so the known error doesn't cover it.", "The values leave out spin–orbit coupling.", "The remaining notes are on the crystal's structure and ground state.", "Nearly all the compounds of Ra from which the hull is built are copies of like elements' compounds, so a missing competing phase is likelier than usual.", "In a chromate or an alkali metal's vanadate, the gap in r²SCAN can be too wide, as four were by 15 to 23% in our tests."], "values": {"sites": {"Ra": {"Vzz_1e21_V_per_m2": -31.2, "asymmetry": 0.0}, "Mg": {"Vzz_1e21_V_per_m2": -0.49, "asymmetry": 0.0, "Vzz_axis": "along c", "isotope": "25Mg", "quadrupole_coupling_size_MHz": 2.36, "highest_NQR_line_MHz": 0.709}, "Cr": {"Vzz_1e21_V_per_m2": 1.75, "asymmetry": 0.0, "isotope": "53Cr", "quadrupole_coupling_size_MHz": 6.36, "highest_NQR_line_MHz": 3.18}, "O1": {"Vzz_1e21_V_per_m2": 3.09, "asymmetry": 0.0, "isotope": "17O", "quadrupole_coupling_size_MHz": 1.91, "highest_NQR_line_MHz": 0.574}, "O2": {"Vzz_1e21_V_per_m2": 3.53, "asymmetry": 0.09, "isotope": "17O", "quadrupole_coupling_size_MHz": 2.19, "highest_NQR_line_MHz": 0.655}}}, "structure": {"cell": {"a": 5.46, "c": 7.433}, "sites": [["Ra", "1a", 0, 0, 0], ["Mg", "1b", 0, 0, 0.5], ["Cr", "2d", "1/3", "2/3", 0.2573], ["O", "2d", "1/3", "2/3", 0.0377], ["O", "6i", 0.1687, 0.8313, 0.3256]], "relaxed_in": "r²SCAN", "starting_structure": "a guess, made by putting other elements into another crystal's structure, with its cell estimated from like compounds, by learned potentials and a fit to DFT's volumes"}, "ground_state": {"method": "r²SCAN", "program": "our DFT code", "energy_above_hull_meV_per_atom": 4, "magnetic_order": "none"}, "repeats": [{"of": "a calculation of field gradients", "report": ["Electric field gradients at Mg, by VASP in r²SCAN, for the crystal at rest. Vzz is the tensor's principal value of largest size, in 10²¹ V/m², and η its asymmetry. C_Q is the size of eQVzz/h, for ²⁵Mg, which has spin 5/2 and Q = +199 mb. Every atom is held where it was in our DFT code's calculation of the field gradients.", "Mg: Vzz = −0.53 along c and η = 0, so ²⁵Mg has C_Q = 2.57 MHz and its highest NQR line at 0.771 MHz.", "Vzz at other sites: Ra −29.8, Cr +1.77, O1 +3.11, O2 +3.53.", "In our tests in r²SCAN, gradients of under 10²¹ V/m² differed between the two codes by 0.09 × 10²¹ or more at one site in ten.", "The number of sites follows from the structure, which the repeat holds, so it isn't checked."]}], "run_times": {"this_property": ["Our DFT code, r²SCAN single point with electric field gradients (12 atoms, 240 k-points): 26 s on 4 vCPUs (Intel Xeon)."]}}